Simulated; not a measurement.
{"formula": "HfFe6Al6", "space_group": "Immm", "property": "magnetic moments under pressure", "method": {"name": "r²SCAN, from cells of slightly less and more volume with the shape and atoms relaxed, at 0 K", "program": "dft", "known_error": "In our tests of r²SCAN on three strongly magnetic metals, the net moment's fall with pressure was within 12% of the measured one in two of them, but three times too small in YFe₂, and in 29 crystals whose d ln m/d ln V was 1 or more, another meta-GGA found no magnetic order in half, and typically differed by a factor of two in the rest."}, "notes": ["The values leave out spin–orbit coupling.", "The remaining notes are on the crystal's structure and ground state.", "r²SCAN can give a metal moments that are too large, or that the real one lacks, and can choose the wrong order."], "structure": {"cell": {"a": 4.912, "b": 8.469, "c": 8.497}, "sites": [["Hf", "2a", 0, 0, 0], ["Fe", "4h", 0, 0.2611, 0.5], ["Fe", "8k", 0.25, 0.25, 0.25], ["Al", "4g", 0, 0.3353, 0], ["Al", "4i", 0, 0, 0.3439], ["Al", "4j", 0.5, 0, 0.1857]], "relaxed_in": "r²SCAN", "starting_structure": "a calculated one from the Materials Project"}, "values": {"log_moment_slope_with_log_volume": 1.75, "hydrostatic_bulk_modulus_GPa": 130}, "ground_state": {"method": "r²SCAN", "program": "dft", "energy_above_hull_meV_per_atom": 0, "magnetic_order": "ferromagnetic"}, "notes_on_the_results": {"notes": ["With 2% less and more volume (steps of 0.02 in ln V), and the shape and atoms relaxed, in the same magnetic order, the pressure changes by +2.85 and −2.37 GPa, which is a bulk modulus of 130 GPa. Each 1% of volume changes a by 0.33%, b by 0.35% and c by 0.32%.", "The integral of the spin density's size, which is 1.15 μB per atom, changes by −2.94% when squeezed and by +4.05% when stretched, so d ln m/d ln V is 1.75. The net moment changes by −0.254 and +0.412 μB per formula unit."]}, "run_times": {"this_property": ["r²SCAN relaxation in a fixed cell, 8 runs (13 atoms, 500 k-points, spin-polarised): from 15 s (2 steps) to 42 s (3 steps) on 16 vCPUs, summing to 3.4 min."]}}